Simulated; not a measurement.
{"formula": "KInCl2", "space_group": "P4/mmm", "property": "relaxed structure and formation energy", "method": {"name": "r²SCAN+rVV10", "program": "dft"}, "notes": ["A learned potential took the relaxation's first steps, and DFT finished it. No distortion of lower symmetry was looked for, except any that an order of spins or orbitals brings, so the crystal may be unstable against one.", "The hull is built from a list of measured and predicted phases of these elements, in the same method. Most of those were relaxed by a learned potential and then loosely by DFT, which in a few left the potential's cell as it was.", "A label such as Cl1 counts that element's sites, in the structure's order.", "The formation energy is relative to bcc K, fcc In and Cl₂ molecules.", "The gap of a halide in r²SCAN+rVV10 is typically 25 to 35% too narrow, by our tests."], "structure": {"cell": {"a": 4.44, "c": 6.266}, "sites": [["K", "1a", 0, 0, 0], ["In", "1d", 0.5, 0.5, 0.5], ["Cl", "1b", 0, 0, 0.5], ["Cl", "1c", 0.5, 0.5, 0]], "relaxed_in": "r²SCAN+rVV10", "before_relaxation": {"source": "a calculated one from the Alexandria database", "space_group": "P4/mmm", "cell": {"a": 4.538, "c": 6.393}, "sites": [["K", "1a", 0, 0, 0], ["In", "1d", 0.5, 0.5, 0.5], ["Cl", "1b", 0, 0, 0.5], ["Cl", "1c", 0.5, 0.5, 0]]}}, "values": {"formation_energy_eV_per_atom": -1.605, "energy_above_hull_meV_per_atom": 76, "cohesive_energy_eV_per_atom": 3.15, "band_gap_eV": 1.75, "gap_is_direct": true, "least_direct_gap_eV": 1.75, "density_g_per_cm3": 3.02, "volume_Å3_per_atom": 30.88, "magnetic_order": "none", "dimensions_of_bonding": 3, "is_polar": false, "nearest_neighbours_Å": {"In–Cl": 3.13, "K–Cl": 3.13}, "neighbours": {"K": "6 Cl (2 at 3.13 and 4 at 3.14 Å) [KCl₆ octahedron]", "In": "6 Cl (2 at 3.13 and 4 at 3.14 Å) [InCl₆ octahedron]", "Cl1": "2 K at 3.13 Å and 4 In at 3.14 Å", "Cl2": "2 In at 3.13 Å and 4 K at 3.14 Å"}, "lowest_mixture_of_other_formulas": [{"formula": "K3InCl6", "space_group": "P2_1/c", "share_of_atoms": 0.833, "formation_energy_eV_per_atom": -2.017, "structure_is_from": "the Materials Project"}, {"formula": "In", "share_of_atoms": 0.167}], "energy_above_that_mixture_meV_per_atom": 76}, "notes_on_the_results": {"notes": ["Through its 6 Cl, In shares edges with 4 In, and corners with 6 In (In–Cl–In 180°). That count leaves out K.", "Another structure of this formula, one from Alexandria in space group P4/nmm, lies 9 meV per atom below the crystal. That structure has a formation energy of −1.615 eV per atom and 30.2 Å³ per atom, and is listed with 8 atoms in its primitive cell. On its own mesh of k-points, that structure's gap is 2.1 eV in r²SCAN+rVV10.", "No moments survive from a start with parallel spins.", "The band gap is direct, at R."], "on_the_method": {"known_error": "On compounds with a large volume per atom in our tests, it missed measured formation enthalpies by 0.06 eV per atom and volumes by 1.7% on average. Its competing phases and elements may have used any of our builds. Put on one zero, their energies agreed within 0.13 meV per atom in nine of ten, but about one magnetic run in fifty ended in another state."}}, "run_times": {"relaxation_and_ground_state": ["The learned potential PET-MAD, first guess at the structure, which DFT may not use (4 atoms): 10 s on 4 vCPUs (AMD EPYC).", "r²SCAN+rVV10 single point (4 atoms, 72 k-points, spin-polarised): 10 s on 4 vCPUs (Intel Xeon).", "r²SCAN+rVV10 relaxation, 2 runs (4 atoms): 7 s (72 k-points, 5 steps) and 9 s (294 k-points, 4 steps) on 4 vCPUs (Intel Xeon).", "r²SCAN+rVV10 single point with band energies, 2 runs (4 atoms, 72 k-points): 6 s (bands at 14 k-points) and 7 s (bands at 64 k-points) on 4 vCPUs (Intel Xeon).", "Together these used 3.3 vCPU-minutes."]}}